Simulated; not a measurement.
{"series": "Al(CH3)3* + RuF5* → Al(CH3)3F* + RuF4*, on the clean faces of conductors", "what_changes": "the face", "about": "These values are gathered from the members' own records, and the series may have further members that aren't given here. A pair of members is compared in the methods that have both. The methods disagree on it if two put it in opposite orders, each by more than any stated margin, and it's otherwise too close to tell if one is within that margin. Signs are counted likewise. A percentage is null where the mean size is within the margin. Agreement between methods doesn't show that they're right.", "quantities": [{"quantity": "the reaction's energy, in eV", "methods_and_checks": ["Plane-wave PAW DFT. rev-vdW-DF2 made the structures and vibrations, from starts that learned potentials proposed, and r²SCAN+rVV10, optB88-vdW and RPBE are single points on those structures. optB88-vdW is close kin to rev-vdW-DF2, so their agreement shows little, and RPBE has no dispersion, so it binds large fragments too weakly. A star marks what is adsorbed. Each fragment is alone in its cell on a clean face, where a film that grows is crowded and rough. Energies are electronic, with no zero-point energy unless they say so. Against 9 binding energies of H, O and small molecules on Ru, Rh and Ir, derived from measurements, the mean absolute error was 0.33 eV (29% of the mean size) in rev-vdW-DF2, 0.49 (43%) in r²SCAN+rVV10, 0.33 (29%) in optB88-vdW and 0.29 (25%) in RPBE. In rev-vdW-DF2, all of them were too strong. RPBE's error is mostly that of NH₃ and two alkanes, which it binds too weakly or not at all. In rev-vdW-DF2, 7 differences between them of over 0.2 eV (0.61 on average) were 25% off, and 100% had the right sign. So rev-vdW-DF2 missed our pass mark (0.2 eV and 25%, with differences under 50% off and 85% right in sign). Trends between faces are barely tested. No measured case had a halogen, a precursor or a large ligand, or was on Mo or a compound. In all 26 whole reactions that were checked against tabulated enthalpies (of metal halides, carbonyls and RuO₄), all four methods put the way from the gaseous precursor to the film too far uphill, by a mean 1.6 to 1.9 eV a molecule (47% to 57% of the mean size). Their spread doesn't show this error, and how it's shared among the steps is unknown."], "members": [{"member": "Ru(0001)", "note": "Al(CH3)3F* is 1.31 eV higher in rev-vdW-DF2 in the lowest pose found with no bond past the usual limit. Al(CH3)3F* has a pose 0.19 eV lower in rev-vdW-DF2 that counts as broken, though its Al–C distance is only 2.76 Å, so its energy depends on where a bond is taken to end.", "rev-vdW-DF2": -1.82, "r²SCAN+rVV10": -1.79, "optB88-vdW": -1.84, "RPBE": -1.71}, {"member": "RuAl(100)", "rev-vdW-DF2": -2.02, "r²SCAN+rVV10": -2.14, "optB88-vdW": -2.04, "RPBE": -1.78}, {"member": "RuAl(110)", "note": "Al(CH3)3F* is 0.11 eV higher in rev-vdW-DF2 in the lowest pose found with no bond past the usual limit. RuF4* has a moment, but r²SCAN+rVV10 would make the whole slab a magnet. So that method ran without spin, and its energy includes rev-vdW-DF2's change with spin, of -0.00 eV.", "rev-vdW-DF2": -0.89, "r²SCAN+rVV10": -0.8, "optB88-vdW": -0.95, "RPBE": -0.75}], "agreement": {"margin": 0.05, "all methods but RPBE": {"on_each_member's_sign": {"agree": 3, "disagree": 0}, "on_each_pair's_order": {"agree": 3, "disagree": 0}}, "all methods": {"on_each_member's_sign": {"agree": 3, "disagree": 0}, "on_each_pair's_order": {"agree": 3, "disagree": 0}}, "r²SCAN+rVV10 against rev-vdW-DF2": {"on_each_member's_sign": {"agree": 3, "disagree": 0}, "on_each_pair's_order": {"agree": 3, "disagree": 0}, "mean_difference": 0.0, "mean_absolute_difference_as_percent_of_the_mean_size": 5.1, "mean_absolute_difference_in_changes_between_members_as_percent_of_their_mean_size": 18.6}, "optB88-vdW against rev-vdW-DF2": {"on_each_member's_sign": {"agree": 3, "disagree": 0}, "on_each_pair's_order": {"agree": 3, "disagree": 0}, "mean_difference": -0.0333, "mean_absolute_difference_as_percent_of_the_mean_size": 2.1, "mean_absolute_difference_in_changes_between_members_as_percent_of_their_mean_size": 3.5}, "RPBE against rev-vdW-DF2": {"on_each_member's_sign": {"agree": 3, "disagree": 0}, "on_each_pair's_order": {"agree": 3, "disagree": 0}, "mean_difference": 0.163, "mean_absolute_difference_as_percent_of_the_mean_size": 10.4, "mean_absolute_difference_in_changes_between_members_as_percent_of_their_mean_size": 11.5}}}, {"quantity": "the barrier, as the rise from the reactants to the highest of them, the top and the products, in eV", "methods_and_checks": ["Plane-wave PAW DFT. rev-vdW-DF2 made the structures and vibrations, from starts that learned potentials proposed, and r²SCAN+rVV10, optB88-vdW and RPBE are single points on those structures. optB88-vdW is close kin to rev-vdW-DF2, so their agreement shows little, and RPBE has no dispersion, so it binds large fragments too weakly. A star marks what is adsorbed. Each fragment is alone in its cell on a clean face, where a film that grows is crowded and rough. Energies are electronic, with no zero-point energy unless they say so. Against 15 barriers of small molecules on Ru, Rh, Ir and NiAl, derived from measurements (three are those of functionals that match molecular beams, one of them RPBE), the mean absolute error was 0.41 eV (46% of the mean size) in rev-vdW-DF2, 0.50 (55%) in r²SCAN+rVV10, 0.35 (39%) in optB88-vdW and 0.16 (18%) in RPBE. On average rev-vdW-DF2 put the 7 from the gas 0.56 eV (77%) too low, the 5 splittings on the surface 0.29 eV (31%) too low and the 3 recombinations 0.28 eV (22%) too high. In rev-vdW-DF2, 29 differences between them of over 0.2 eV (0.87 on average) were 58% off, and 86% had the right sign. So rev-vdW-DF2 missed our pass mark (0.2 eV and 25%, with differences under 50% off and 85% right in sign). RPBE met it. Trends between faces are barely tested. No measured case had a halogen, a precursor or a large ligand, or was on Mo or a silicide. In all 26 whole reactions that were checked against tabulated enthalpies (of metal halides, carbonyls and RuO₄), all four methods put the way from the gaseous precursor to the film too far uphill, by a mean 1.6 to 1.9 eV a molecule (47% to 57% of the mean size). Their spread doesn't show this error, and how it's shared among the steps is unknown."], "members": [{"member": "Ru(0001)", "note": "On the lowest proposed path DFT found no saddle, and its start relaxed straight to the products. Further bonds part past its top. Al(CH3)3F* is 1.31 eV higher in rev-vdW-DF2 in the lowest pose found with no bond past the usual limit. Al(CH3)3F* has a pose 0.19 eV lower in rev-vdW-DF2 that counts as broken, though its Al–C distance is only 2.76 Å, so its energy depends on where a bond is taken to end. ", "rev-vdW-DF2": 0.43, "r²SCAN+rVV10": 0.58, "optB88-vdW": 0.35, "RPBE": 0.7}, {"member": "RuAl(100)", "note": "The minimum just before the top, with the reactants side by side, lies 0.12 eV below them apart, so the barrier from there is that much higher.", "rev-vdW-DF2": 0.31, "r²SCAN+rVV10": 0.26, "optB88-vdW": 0.28, "RPBE": 0.25}, {"member": "RuAl(110)", "note": "On the lowest proposed path DFT couldn't converge this step's saddle, so the barrier is only an estimate, which may be too high or too low. Al(CH3)3F* is 0.11 eV higher in rev-vdW-DF2 in the lowest pose found with no bond past the usual limit. RuF4* has a moment, but r²SCAN+rVV10 would make the whole slab a magnet. So that method ran without spin, and its energy includes rev-vdW-DF2's change with spin, of -0.00 eV.", "rev-vdW-DF2": 0.81, "r²SCAN+rVV10": 0.77, "optB88-vdW": 0.89, "RPBE": 1.02}], "agreement": {"margin": 0.05, "all methods but RPBE": {"on_each_member's_sign": {"agree": 3, "disagree": 0}, "on_each_pair's_order": {"agree": 3, "disagree": 0}}, "all methods": {"on_each_member's_sign": {"agree": 3, "disagree": 0}, "on_each_pair's_order": {"agree": 3, "disagree": 0}}, "r²SCAN+rVV10 against rev-vdW-DF2": {"on_each_member's_sign": {"agree": 3, "disagree": 0}, "on_each_pair's_order": {"agree": 3, "disagree": 0}, "mean_difference": 0.02, "mean_absolute_difference_as_percent_of_the_mean_size": 15.5, "mean_absolute_difference_in_changes_between_members_as_percent_of_their_mean_size": 40.0}, "optB88-vdW against rev-vdW-DF2": {"on_each_member's_sign": {"agree": 3, "disagree": 0}, "on_each_pair's_order": {"agree": 3, "disagree": 0}, "mean_difference": -0.01, "mean_absolute_difference_as_percent_of_the_mean_size": 12.3, "mean_absolute_difference_in_changes_between_members_as_percent_of_their_mean_size": 32.0}, "RPBE against rev-vdW-DF2": {"on_each_member's_sign": {"agree": 3, "disagree": 0}, "on_each_pair's_order": {"agree": 3, "disagree": 0}, "mean_difference": 0.14, "mean_absolute_difference_as_percent_of_the_mean_size": 34.8, "mean_absolute_difference_in_changes_between_members_as_percent_of_their_mean_size": 66.0}}}]}